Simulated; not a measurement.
{"formula": "CaScCu2", "space_group": "P4/mmm", "property": "orbital make-up of the electronic states", "method": {"name": "r²SCAN, with Löwdin's projections of the states", "program": "our DFT code", "known_error": "In our tests on 61 crystals, our DFT code and VASP agreed within 0.05 eV on a centre and 1 point on a share nine times in ten, but another choice of orbitals often changes a share by 10 to 60% of itself, and typically moves a centre by 0.1 eV, or by 0.3 for an early metal's d and 0.7 for a metal's p."}, "notes": ["Our DFT code projects the states on free atoms' orbitals, made orthogonal by Löwdin's method, and our own script averages over energy, so counts and shares are approximate.", "A shell's centre is the mean energy of the middle 80% of its filled states, over all its element's atoms, and its marks are the means around their 10% and 90% points. Its count includes its share of the bonds, so a formally empty shell has one too.", "Energies are from the Fermi level, and states are counted down to −12 eV, or −17 for Sc 3d. A shell may have gaps between its marks, so its centre is a mean and needn't be a level. Weight in a distant band can pull a mark far out, and the centre too.", "Densities of states are of both spins, and are converged to about 5%, except beside narrow peaks and in dips. Those at the Fermi level are averaged over about 0.1 eV, so beside a steep edge they take in its tail.", "The rest of the states lies in shells that aren't named, such as most elements' outer s, or in no orbital, as between the atoms. Most metals' empty p shells aren't projected on, so their neighbours' counts and shares take in part of that weight.", "The empty d shell of Ca is projected on for the shares, and not for the counts.", "The d shells of Ca and Sc are wide enough to take in part of the neighbours' states, so their weight in the filled states and at the Fermi level can be too high."], "structure": {"cell": {"a": 3.368, "c": 6.848}, "sites": [["Ca", "1a", 0, 0, 0], ["Sc", "1b", 0, 0, 0.5], ["Cu", "2h", 0.5, 0.5, 0.3013]], "relaxed_in": "r²SCAN", "starting_structure": "a calculated one from the Alexandria database"}, "values": {"filled_shells": {"Sc 3d": {"electrons_per_atom": 2.1, "centre_eV": -1.84, "lower_mark_eV": -4.0, "upper_mark_eV": -0.2}, "Cu 3d": {"electrons_per_atom": 9.7, "centre_eV": -3.17, "lower_mark_eV": -3.7, "upper_mark_eV": -2.7}}, "states_at_the_fermi_level_per_eV_per_atom": 0.78, "mean_states_per_eV_per_atom_in_ranges_from_the_fermi_level": {"−1.5 to 0 eV": 0.47, "−0.3 to 0 eV": 0.74, "0 to 0.3 eV": 0.71, "0 to 1.5 eV": 0.7}, "shares_at_the_fermi_level_percent": {"Sc 3d": 33, "Ca 3d": 23, "Cu 3d": 6, "the rest": 38}, "states_at_the_fermi_level_per_eV_per_atom_of_its_element": {"Ca 3d": 0.71, "Sc 3d": 1.03, "Cu 3d": 0.094}}, "ground_state": {"method": "r²SCAN", "program": "our DFT code", "energy_above_hull_meV_per_atom": 50, "magnetic_order": "none"}, "notes_on_the_results": {"notes": ["Within 1.5 eV of the Fermi level the density of states, per eV and atom and averaged over about 0.1 eV, is highest (1.14) at +1.40 eV. Within 1.5 eV of the Fermi level it is lowest (0.25) at −1.30 eV."]}, "run_times": {"this_property": ["Our DFT code, r²SCAN single point with density of states, 2 runs (4 atoms, 605 k-points, 4,000-point k-mesh for the density of states): 19 to 28 s each on 4 vCPUs (AMD EPYC).", "Of these, the runs added for the analysis of the shells (methods run: r²SCAN) used 1.9 vCPU-minutes.", "Of these, the runs added for the analysis of the Fermi level (methods run: r²SCAN) used 76 vCPU-seconds.", "A calculation may also rest on runs that weren't added for it."]}}